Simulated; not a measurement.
{"film": "amorphous In–Zn oxide (In:Zn = 1:2)", "defect": "an oxygen vacancy", "method": "Plane-wave PAW DFT in VASP 6.6.1, with the potentials In_d, Ga_d_GW, Zn, O and H, at 450 eV, in a periodic amorphous cell of about 72 metal atoms, made self-consistent at the one k-point (¼, ¼, ¼). Each run begins with a rough one in PBEsol, which in a charged cell gives a BRMIX warning, as it starts from neutral atoms. Every run is a single point at a structure that r²SCAN relaxed in our DFT code, in a cell that a learned potential had quenched. A defect's structure is a minimum from a search about one site. It needn't be the lowest there, nor its charge the stable one. The cell has one defect for about 100 O, and a uniform background cancels any charge. Its O are matched to the perfect film's by the least movement, which also names any vacant site, and a distance from the defect is from the nearest of that site and its H. The O K edge is the absorption of X-rays by one O's 1s electron, in the dipole approximation, as the mean of three polarisations. The cell is made self-consistent, without spin, with a whole 1s electron or half of one taken from that O and from the cell, in the meta-GGA r²SCAN or LAK. With that density held, the empty levels are found at four special k-points. A line's energy is its level, plus the cost in total energy of the whole hole in the same functional, plus one constant for each method, which puts crystalline ZnO's highest peak at 537.6 eV, the median of seven published spectra, which span 1.1 eV. Lines are Gaussians, 1 eV wide at half height, and there are no vibrations or excitations of a second electron. Everything is for 528 to 548 eV. The edge is where the cross-section first reaches 0.25 Mb, the mean energy is weighted by it, and a peak is a maximum that stands out by 3% of the highest. An initial-state shift is the depth of r²SCAN's 1s level with no hole, less the mean in the perfect cell. For that, the levels of the half of the atoms that lie furthest from the defect are aligned with the perfect cell's. The O is the hydroxyl's, or at a vacancy the one within 4 Å whose level the vacancy changes most, up or down. It's compared with the O at the same site of the perfect film. A film's spectrum would be the mean over all its O. The initial-state shifts aren't corrected for the charged defect's periodic images or background. In, Ga and Zn count as bonded to O within 2.65, 2.35 and 2.5 Å, and to H within 2.45, 2.2 and 2.25, and H to O within 1.3.", "film's_making": "The film is modelled by 7 cubic, periodic and stoichiometric cells of 156 atoms, with no surface and no hydrogen of their own. A learned potential cooled each from a melt, at 10 K/ps from 1,900 to 700 K, at no pressure. 1 more of this film's cells was dropped for beginning to crystallise. r²SCAN relaxed the cells to zero pressure, though a cube keeps a shear stress of about 1 GPa, and aged them: it put a vacancy (neutral, and +2) or a proton at each O, or a hydride beside each metal atom, relaxed, undid that and relaxed again, and kept any form that was over 0.04 eV lower with no O–O or metal–metal bond. A wider search can still find lower ones. A sputtered or ALD film isn't made so, and its structure may differ.", "known_errors": "At three sites in r²SCAN with a whole hole, a 3×3×3 mesh in place of the four k-points changed the cross-section by 1% on average, and moved the edge and peaks by at most 0.1 eV, though a faint peak can come or go. No larger cell was tried, and no second code has repeated a spectrum.", "lab_check": "Six measured peaks of crystalline β-Ga₂O₃, In₂O₃ and Mg(OH)₂ were compared with our nearest ones. On the scale that we had fixed beforehand, from the highest peaks of ZnO and MgO, r²SCAN's with a whole hole were 1.0 eV off on average, or 30% of the peaks' spacing, which misses our bar of 15%. That matched different peaks of MgO, so after seeing the spectra we set the scale here on ZnO alone. On it the miss is 0.5 eV (15%) with a whole hole in either functional, which is no fresh test. Half a hole does as well on the oxides, but gives no separate first peak in the hydroxide. The heights weren't checked, and we found no measured spectrum of a film like these or of a defect.", "series": "O K edges: oxygen vacancies in amorphous In–Zn oxide (In:Zn = 1:2)", "cell": {"name": "cell 7, site 91", "atoms_with_no_defect": "In24 Zn48 O84", "side_Å": 12.44, "film's_density_g/cm³": 6.17}, "charge": "+2", "metals_about_the_vacant_site_in_the_perfect_film": "Zn4", "atoms_within_4_Å_of_the_defect_or_described_below,_by_their_numbers_in_this_cell,_xyz_in_Å": "the vacant site: 0.00 0.00 0.00; Zn 41: 1.69 -0.81 -0.77; Zn 27: -0.46 -2.31 0.03; O 89: 2.07 -0.38 1.19; O 149: 0.19 -1.65 -1.82; O 108: -2.24 -1.47 -0.11; Zn 36: -2.67 0.28 0.61; Zn 31: 1.25 2.27 -1.05; O 107: 2.38 0.83 -1.59; O 80: -2.26 1.96 -0.23; O 130: 0.11 -2.24 2.04; O 85: 0.87 2.86 0.74; Zn 62: 2.15 1.61 1.51; In 12: 1.11 -0.56 3.06; Zn 54: -0.36 -0.58 -3.27; Zn 57: -1.15 3.12 0.82; O 151: -2.11 0.12 -2.81; O 113: 2.39 -2.61 -0.51; O 90: -0.35 0.91 3.48; O 104: 0.00 2.76 -2.36; Zn 61: -1.70 -1.84 2.68; O 154: -2.73 -0.19 2.50; In 15: -2.15 2.27 -2.37", "about_this_form": ["The film doesn't go back once this defect is undone, so its changes include a lasting rearrangement."], "O": "atom 130", "is": "the most changed O within 4 Å", "neighbours_(and_how_many_O_each_metal_has)": "Zn at 1.96 Å (4 O), Zn at 2.09 Å (4 O), Zn at 2.10 Å (4 O), In at 2.21 Å (5 O)", "from_the_defect_Å": 3.03, "in_the_perfect_film": "Zn at 1.92 Å (4 O), Zn at 1.94 Å (4 O), In at 2.15 Å (6 O)", "moved_from_there_Å": 0.57, "initial-state_shift_in_r²SCAN_eV": 0.45, "of_which_the_change_from_the_perfect_film_eV": 0.94, "absorption_in_the_perfect_film": {"cross-section_in_Mb_at_every_0.5_eV_from_528_eV": {"r²SCAN, whole hole": "0.00 0.00 0.00 0.01 0.02 0.07 0.17 0.33 0.57 0.88 0.99 0.86 0.72 0.67 0.63 0.60 0.62 0.66 0.68 0.67 0.65 0.62 0.61 0.60 0.49 0.42 0.43 0.44 0.41 0.40 0.40 0.39 0.41 0.43 0.42 0.41 0.40 0.40 0.40 0.38 0.33", "r²SCAN, half a hole": "0.00 0.00 0.01 0.03 0.07 0.14 0.24 0.39 0.61 0.85 0.95 0.89 0.83 0.76 0.71 0.70 0.77 0.82 0.81 0.79 0.77 0.77 0.80 0.70 0.58 0.57 0.58 0.54 0.50 0.48 0.45 0.48 0.50 0.47 0.45 0.46 0.46 0.47 0.46 0.40 0.38", "LAK, whole hole": "0.00 0.00 0.00 0.01 0.03 0.08 0.18 0.36 0.62 0.92 0.99 0.82 0.68 0.63 0.60 0.59 0.60 0.64 0.65 0.64 0.63 0.60 0.59 0.58 0.49 0.40 0.41 0.42 0.40 0.39 0.39 0.38 0.40 0.43 0.42 0.41 0.39 0.39 0.39 0.37 0.32"}, "peaks_in_eV_(and_Mb)": {"r²SCAN, whole hole": "532.9 (1.00), 536.9 (0.69), 544.4 (0.43)", "r²SCAN, half a hole": "533.0 (0.95), 536.5 (0.82), 538.9 (0.80), 543.9 (0.51)", "LAK, whole hole": "532.8 (1.01), 536.9 (0.65), 544.5 (0.43)"}, "edge_eV": {"r²SCAN, whole hole": 531.28, "r²SCAN, half a hole": 531.05, "LAK, whole hole": 531.21}, "mean_energy_eV": {"r²SCAN, whole hole": 538.44, "r²SCAN, half a hole": 538.51, "LAK, whole hole": 538.38}}, "absorption_with_the_defect": {"cross-section_in_Mb_at_every_0.5_eV_from_528_eV": {"r²SCAN, whole hole": "0.00 0.00 0.00 0.00 0.00 0.02 0.08 0.21 0.45 0.73 0.99 1.10 1.06 0.98 0.87 0.71 0.64 0.68 0.77 0.73 0.60 0.56 0.58 0.52 0.43 0.37 0.31 0.32 0.37 0.42 0.42 0.39 0.36 0.37 0.43 0.41 0.37 0.35 0.36 0.40 0.43", "r²SCAN, half a hole": "0.00 0.00 0.00 0.00 0.02 0.06 0.16 0.30 0.48 0.72 0.89 0.99 1.11 1.21 1.07 0.89 0.83 0.92 0.98 0.86 0.75 0.75 0.75 0.65 0.55 0.44 0.41 0.44 0.47 0.49 0.48 0.44 0.43 0.49 0.48 0.44 0.40 0.39 0.44 0.47 0.44", "LAK, whole hole": "0.00 0.00 0.00 0.00 0.01 0.03 0.09 0.25 0.51 0.78 0.99 1.08 1.03 0.93 0.80 0.66 0.61 0.66 0.75 0.70 0.58 0.54 0.55 0.49 0.41 0.35 0.30 0.30 0.36 0.41 0.42 0.39 0.36 0.37 0.42 0.42 0.37 0.35 0.35 0.39 0.41"}, "peaks_in_eV_(and_Mb)": {"r²SCAN, whole hole": "533.6 (1.10), 537.1 (0.78), 542.7 (0.43), 545.1 (0.43)", "r²SCAN, half a hole": "534.5 (1.21), 536.9 (0.99), 542.4 (0.49), 544.7 (0.50)", "LAK, whole hole": "533.6 (1.09), 537.1 (0.75), 542.8 (0.42), 545.2 (0.43)"}, "edge_eV": {"r²SCAN, whole hole": 531.6, "r²SCAN, half a hole": 531.33, "LAK, whole hole": 531.5}, "mean_energy_eV": {"r²SCAN, whole hole": 538.26, "r²SCAN, half a hole": 538.35, "LAK, whole hole": 538.22}}, "change_from_the_perfect_film_eV": {"edge": {"r²SCAN, whole hole": 0.31, "r²SCAN, half a hole": 0.28, "LAK, whole hole": 0.28}, "mean energy": {"r²SCAN, whole hole": -0.17, "r²SCAN, half a hole": -0.15, "LAK, whole hole": -0.17}}, "run_times": ["r²SCAN ground state, with core levels and field gradients, in VASP, 2 runs (155 to 156 atoms): 590 to 621 s each on 16 vCPUs (AMD EPYC).", "r²SCAN single point with a core hole, and its absorption at that density, in VASP, 2 runs (155 to 156 atoms): 1,693 to 1,720 s each on 16 vCPUs (AMD EPYC, Intel Xeon).", "r²SCAN single point with half a core hole, and its absorption at that density, in VASP, 2 runs (155 to 156 atoms): 2,012 to 2,277 s each on 16 vCPUs (AMD EPYC).", "LAK single point with a core hole, and its absorption at that density, in VASP, 2 runs (155 to 156 atoms): 1,321 to 1,643 s each on 16 vCPUs (AMD EPYC).", "LAK ground state, with core levels and field gradients, in VASP, 2 runs (155 to 156 atoms): 574 to 974 s each on 16 vCPUs (AMD EPYC)."]}